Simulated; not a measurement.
{"formula": "RbBiCuCl6", "space_group": "C2", "property": "effective masses", "method": {"name": "r²SCAN+rVV10 without spin–orbit coupling or phonons, as the bare bands' conductivity masses, averaged over each edge's carriers at 300 K", "program": "The DFT code and BoltzTraP2 26.3.1"}, "notes": ["A carrier's mass is the harmonic mean over directions.", "The distance to the next band is the least at one k-point, among the states within 0.1 eV of the edge.", "A density-of-states mass is that of one band with both spins which would hold as many carriers.", "Spin–orbit coupling on its heavy atoms can change the masses markedly.", "The moments are held in their order, which a real crystal may have lost at 300 K. Another order, even of nearly the same energy, can halve or double a heavy mass.", "Coordinates of k are in the reciprocal axes of the conventional cell.", "The remaining notes are on the crystal's structure and ground state.", "r²SCAN binds monovalent Cu in halides too weakly against divalent Cu and the metal, by 0.3 to 0.5 eV for each Cu atom in our tests against measurement. So it makes the real CuCl, CuBr and CuI unstable, and halides with less Cu too stable.", "Without a U, the gap in r²SCAN+rVV10 of a compound with moments on an open d shell can be several times too narrow.", "r²SCAN+rVV10 can choose the wrong magnetic order, or give one to a crystal that really has none."], "caution": "Some of these results are doubtful; see the notes after them.", "structure": {"cell": {"a": 7.025, "b": 11.2, "c": 7.023, "beta": 95.39}, "sites": [["Rb", "2a", 0, 0, 0], ["Bi", "2b", 0, 0.6556, 0.5], ["Cu", "2b", 0, 0.3099, 0.5], ["Cl", "4c", 0.1259, 0.4524, 0.7082], ["Cl", "4c", 0.1701, 0.1659, 0.6799], ["Cl", "4c", 0.1934, 0.7937, 0.7498]], "relaxed_in": "r²SCAN+rVV10", "starting_structure": "a calculated one from the Alexandria database"}, "values": {"electron_mass_mₑ": 7.2, "electron_masses_by_direction_mₑ": {"at 13° from [101]": 4.5, "along b": 8.2, "at 13° from [10−1]": 14}, "electron_density_of_states_mass_mₑ": 3.9, "effective_density_of_conduction_states_at_300_K_per_cm3": 1.9e+20, "conduction_bottom_at": "zone-boundary point k = (0, 1, 0.5)", "distance_to_the_next_conduction_band_of_its_spin_eV": 2.98, "distance_to_the_conduction_bottom_of_the_other_spin_eV": 3.01, "hole_mass_mₑ": 9.6, "hole_masses_by_direction_mₑ": {"along a": 7.3, "normal to the ab plane": 9.5, "along b": 14}, "hole_density_of_states_mass_mₑ": 7.0, "effective_density_of_valence_states_at_300_K_per_cm3": 4.7e+20, "valence_top_at": "zone-boundary point k = (0, 0, 0.5)", "distance_to_the_next_valence_band_of_its_spin_eV": 0.01, "distance_to_the_valence_top_of_the_other_spin_eV": 0.04}, "ground_state": {"method": "r²SCAN+rVV10", "program": "dft", "energy_above_hull_meV_per_atom": 53, "magnetic_order": "ferromagnetic", "kind_of_order_is_decided_in_this_method": false}, "notes_on_the_results": {"notes": ["HSE06 puts the valence top at zone-boundary point k = (0, 1, 0), so the holes' masses may differ from these.", "The gap of these bands, 1.19 eV, is well under HSE06's, 2.46, but HSE06 can overstate the gaps of such compounds, so either may be the nearer.", "The remaining notes are on the crystal's structure and ground state.", "The magnetic order is undecided, since the lowest states are too close to rank with confidence.", "The gap depends on the order: in r²SCAN+rVV10 and on the same k-points, another state, with opposed spins and no net moment, has a gap that is 0.10 eV wider."], "on_the_method": {"known_error": "We have no test on magnets or on bands as narrow as its electrons' and holes', whose masses depend strongly on the functional, and whose real carriers often hop as small polarons."}}, "run_times": {"this_property": ["r²SCAN+rVV10 single point with band energies, 5 runs (9 atoms, 192 k-points, spin-polarised): from 14 s (bands at 63 k-points) to 76 s (bands at 288 k-points) on 16 vCPUs, summing to 4.5 min.", "BoltzTraP2, band interpolation and Boltzmann transport (9 atoms, 6 bands, 318 irreducible k-points): 4 s on 4 vCPUs (AMD EPYC).", "Together these used 72 vCPU-minutes."]}}